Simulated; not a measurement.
{"fragment": "PF", "formula": "PF", "face": "Co(0001)", "about": "Part of a network of reactions for the thermal atomic layer deposition of Co on itself. The slab was cut from the crystal at rev-vdW-DF2's lattice (a = 2.478, c = 4.003 Å), and is 6.0 Å thick, with its lowest 50% of atoms held. It's a magnet in rev-vdW-DF2, with up to 1.7 μB on an atom, and the learned potentials that proposed its structures take no spin. In rev-vdW-DF2's tests of this slab with Cl, CO and an adatom, a finer k-mesh than the energies' moved an energy of adsorption by up to 0.02 eV (1.2%), a wider cell (where the site was the same) by 0.01 eV (0.7%), and more held layers by 0.02 eV (0.9%), where the percentages are of those energies' mean size. r²SCAN+rVV10 makes the clean slab a stronger magnet than rev-vdW-DF2 does (1.80 μB an atom against 1.67), and can stand apart on it: counted from CH₄ and H₂, it puts a C atom 0.67 eV higher, against at most 0.13 on the pure metals without spin.", "method": "Plane-wave PAW DFT. rev-vdW-DF2 made the structures and vibrations, from starts that learned potentials proposed, and r²SCAN+rVV10, optB88-vdW and RPBE are single points on those structures. optB88-vdW is close kin to rev-vdW-DF2, so their agreement shows little, and RPBE has no dispersion, so it binds large fragments too weakly. A star marks what is adsorbed. Each fragment is alone in its cell on a clean face, where a film that grows is crowded and rough. Energies are electronic, with no zero-point energy unless they say so. The slab is Co64, with its lowest 32 atoms held, in a cell of 0.85 nm² by 22.5 Å, with a dipole correction. Its k-mesh is 2×2 shifted for structures and 3×3 shifted for energies, which are extrapolated from a Gaussian smearing of 0.2 eV. Each energy had a search for lower electronic states. rev-vdW-DF2's also tested for a magnet, and the other methods have spin only where it found one. Free molecules and solids were relaxed in rev-vdW-DF2 too, in cells and meshes of their own, and each method has one cutoff for them and the slab. Atoms count as bonded within 1.22 times the sum of their covalent radii plus 0.1 Å, and hollows of different stacking aren't told apart. Wavenumbers are with the slab held still, so by the reduced mass the stretch of a bond to one of its atoms is too low, by up to about half where that atom is much the lighter.", "search": "The learned potential PET-MAD relaxed 40 starts, which were made by docking it at random sites. It then tried 16 changes to the lowest. Another learned potential relaxed 48 more starts. DFT relaxed 2 of the proposed structures.", "known_errors": ["Against 9 binding energies of H, O and small molecules on Ru, Rh and Ir, derived from measurements, the mean absolute error was 0.33 eV (29% of the mean size) in rev-vdW-DF2, 0.49 (43%) in r²SCAN+rVV10, 0.33 (29%) in optB88-vdW and 0.29 (25%) in RPBE. In rev-vdW-DF2, all of them were too strong. RPBE's error is mostly that of NH₃ and two alkanes, which it binds too weakly or not at all. In rev-vdW-DF2, 7 differences between them of over 0.2 eV (0.61 on average) were 25% off, and 100% had the right sign. So rev-vdW-DF2 missed our pass mark (0.2 eV and 25%, with differences under 50% off and 85% right in sign). Trends between faces are barely tested. No measured case had a halogen, a precursor or a large ligand, or was on Mo or a compound.", "A random 75 early fragments were searched again, about three times as hard and from another seed. In rev-vdW-DF2 that found a state over 0.1 eV lower (3% of a mean formation energy) in 6 of them, by at most 0.8 eV. The larger ones among them had had about 50 to 65 starts on PET-MAD, where later ones have 112."], "first_starts_that_became_something_else_on_PET-MAD": {"F* + P*": 8}, "formation_energy_eV": {"reaction": "HF(g) + PH3(g) → PF* + 2 H2(g)", "rev-vdW-DF2": -1.92, "r²SCAN+rVV10": -1.63, "optB88-vdW": -1.87, "RPBE": -1.16, "range": "0.76 eV, 46% of their mean size (0.29 eV without RPBE)", "signs": "agree"}, "in_rev-vdW-DF2": {"bonded": "P to 3 Co", "bonds_to_the_slab_Å": {"P2–Co(s)": [2.12, 2.12, 2.12]}, "own_bonds_Å": {"F1–P2": 1.6}, "bader_charge_e": -0.18, "bader_charges_e": {"F1": -0.78, "P2": 0.61}, "work_function_eV": {"clean": 5.21, "with_it": 5.35}, "d_band_centre_of_the_bonded_atoms_when_clean_eV": -1.39, "moment_of_the_cell_μB": {"clean": 106.89, "with_it": 104.88}, "largest_move_of_a_slab_atom_Å": 0.1, "wavenumbers_cm-1": "92 94 243 244 278 801", "poses_and_their_eV_above_it_on_the_structures_mesh": [["P to 3 Co", 0.0], ["P to 3 Co", 0.12]], "structure_Å": "F1 0.00 0.00 3.10; P2 0.01 0.00 1.50; Co(s) -1.31 -0.77 0.03; Co(s) 1.33 -0.77 0.03; Co(s) 0.01 1.52 0.03"}, "run_times": ["a search for a fragment's poses with the learned potential PET-MAD (66 atoms): 167 s on 16 vCPUs (AMD EPYC).", "relaxations with a learned potential, and not DFT (66 atoms): 6 s on one shared H100.", "rev-vdW-DF2 relaxation of a slab, 3 runs (64 to 66 atoms): 82 to 108 s each on 16 vCPUs (AMD EPYC, Intel Xeon).", "rev-vdW-DF2 single point on a slab, with a search for lower electronic states, 3 runs (64 to 66 atoms): 138 to 459 s each on 16 vCPUs (Intel Xeon).", "r²SCAN+rVV10 single point on a slab, with a search for lower electronic states, 2 runs (64 to 66 atoms): 241 to 321 s each on 16 vCPUs (AMD EPYC).", "optB88-vdW single point on a slab, with a search for lower electronic states, 2 runs (64 to 66 atoms): 277 to 598 s each on 16 vCPUs (Intel Xeon).", "RPBE single point on a slab, with a search for lower electronic states, 2 runs (64 to 66 atoms): 124 to 263 s each on 16 vCPUs (AMD EPYC, Intel Xeon).", "rev-vdW-DF2 force constants of an adsorbate by finite differences in the DFT code (66 atoms): 191 s on 16 vCPUs (AMD EPYC)."]}